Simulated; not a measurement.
{"material": "amorphous SiO₂/largely crystalline HfO₂ with an oxide layer of 50% Dy and 50% Sr", "family": "dipole layers between amorphous silica and largely crystalline hafnia", "design": {"dopant": "Dy", "codopant": "Sr", "share": 50}, "added_cations_1e14_per_cm2": {"Dy": 3.63, "Sr": 3.63}, "method": "Learned potentials made this structure. NEP89 quenched the two films, and PET-MAD relaxed them, and then, with every mass set to 25 u, melted the middle of the stack at 5000 K, held it at 3200 K for 4.5 ps, cooled it to 1400 K in 9 ps and then to 100 K, and relaxed it. r²SCAN in our DFT code at 500 eV (PAW, Γ point, dipole correction) then relaxed it for up to 12 steps, towards 0.12 eV/Å. Atoms tagged 0 stayed where the potentials put them, and those tagged 2 moved as one body. The undoped stacks' and crystalline oxides' values were calculated beforehand in our DFT code, with the same PAW files. A threshold shift is the vacuum step of a blank, which is the same stack with a layer of HfO₂, less this stack's. The learned potential is poor for open 4f shells, so it melted Y in place of Dy, and only the DFT relaxation tells the two apart. There Dy is trivalent, with its 4f electrons held in the core, so their levels are left out of the gap.", "check_against_measurements": "This method missed its check: for six elements, differences between mean shifts were 0.32 V off, where 0.25 was allowed and predicting no change gives 0.44. That supports a large change's direction, and not its size. The other quantities are unchecked. Measured with Dy alone, in other stacks: about −0.25 V from a 1 nm cap, of which an unknown share reached the interface (Van Elshocht et al., Journal of Vacuum Science and Technology B 27, 209, 2009). Measured with Sr alone, in other stacks: the most negative of five caps of unknown dose (Kirsch et al., Applied Physics Letters, 2008), whose shifts were 0.25 to 0.6 V in size (Sivasubramani et al., VLSI Symposium 2007).", "limits": "There is no silicon channel, gate metal or fixed charge, and the layer was put at the interface by hand. The potentials have no explicit long-range electrostatics. PET-MAD's energies favour large dipoles more than r²SCAN's do, so it probably exaggerates differences between layers. The slab's free faces can set its gap. The melt's height is fixed by an assumed volume for each oxide, which the added thickness mostly repeats.", "note": "This is one small glass. Its step scatters from glass to glass by 0.6 to 1.2 V, depending on the layer, so only the mean of many is a prediction. A state's shares are as our DFT code divides it among the atoms, and another division would give other shares.", "caution": "Some of these results are doubtful; see the notes after them.", "zero_of_the_shifts": "The blank only adds HfO₂ to HfO₂, which should shift nothing, yet its vacuum step lies 0.26 ± 0.05 V from that of the stack with no layer, for an unknown cause. So the zero of these shifts is unsure by about that much, and those from the blank were mostly more negative than the measured ones.", "threshold_shift_of_all_cells_V": {"mean": -0.905, "standard_error": 0.085, "cells": 127, "mean_from_the_stack_with_no_layer": -0.65}, "r2SCAN": {"vacuum_step_hafnia_less_silica_eV": 0.755, "slab_gap_eV": 2.871, "highest_filled_state_shares": {"O": 0.94, "Si": 0.0, "Hf": 0.05, "Dy": 0.0, "Sr": 0.0}, "lowest_empty_state_shares": {"O": 0.63, "Si": 0.23, "Hf": 0.0, "Dy": 0.11, "Sr": 0.03}, "threshold_shift_V": -2.173, "largest_force_left_eV_per_angstrom": 0.092, "dopants": {"Dy": {"effective_coordination_number": 5.47, "oxygen_bond_angstrom": 2.26, "share_of_its_oxygens_on_Si": 0.47, "share_of_its_oxygens_on_Hf": 0.47}, "Sr": {"effective_coordination_number": 5.11, "oxygen_bond_angstrom": 2.535, "share_of_its_oxygens_on_Si": 0.5, "share_of_its_oxygens_on_Hf": 0.6}}, "Si_O_Si_bridges": 42, "oxygens_on_one_Si": 12, "O_O_bonds": 0}, "structure_from_the_learned_potentials": {"cell_angstrom": [10.5, 10.5, 29.0], "elements": "O O O O O O Si O O O O O Si Si O O Si O O Si O O Si Si O O O Si O Si Si O O O O O Si O O O Si O O Si Si Si O Si Si Si Si Si O O Si Si O O O O O Si O O Si O O O O O O O Hf O Hf Hf O Hf Hf Hf O Hf O O O O O O O Hf Hf O Hf Hf O O O O Hf O O O Hf O O O O Hf O O O O O Hf O O O Hf Hf Hf O Hf O O O Hf Hf O O O O O O O O O O Hf Hf O O O Hf O O O O O Dy Sr O Sr O Dy Sr Dy Dy Sr O O O O", "tags": "110111010000111101000011111101010110011010100010111110011111100110000001211121212222122121212111212211212112111221112111122221221122122221211122111111111111111111", "positions_angstrom": [[9.065, 2.922, 11.285], [3.961, 0.047, 10.83], [5.738, 10.232, 6.178], [4.581, 9.661, 15.726], [1.906, 3.774, 10.916], [4.282, 2.428, 10.008], [6.43, 6.566, 7.407], [1.352, 6.495, 11.875], [1.25, 0.537, 7.291], [0.655, 1.933, 5.171], [3.642, 8.702, 6.616], [6.142, 5.999, 8.928], [5.778, 4.515, 12.489], [4.718, 6.176, 9.624], [10.03, 1.394, 8.975], [4.945, 6.621, 11.113], [0.728, 7.141, 7.808], [2.084, 1.471, 9.456], [9.621, 7.134, 5.261], [8.644, 1.46, 8.146], [10.139, 5.967, 7.565], [3.02, 0.403, 5.498], [3.464, 3.726, 10.629], [6.884, 1.94, 13.342], [2.343, 8.053, 16.24], [6.814, 1.685, 11.723], [3.423, 4.048, 15.225], [9.741, 2.254, 12.69], [0.461, 9.756, 5.066], [5.563, 7.445, 12.337], [0.999, 1.764, 8.328], [3.822, 4.868, 9.529], [2.16, 6.698, 7.155], [0.709, 7.194, 9.445], [6.757, 4.212, 11.171], [4.944, 6.432, 6.692], [1.363, 0.512, 5.675], [7.648, 2.392, 9.162], [6.019, 0.968, 14.25], [7.773, 0.113, 7.92], [3.649, 1.005, 9.534], [8.379, 9.39, 5.749], [5.685, 6.003, 13.285], [7.14, 9.61, 6.806], [4.124, 10.233, 6.556], [3.674, 7.267, 7.327], [6.307, 3.469, 13.637], [10.28, 2.947, 6.156], [1.151, 7.756, 10.908], [0.488, 9.893, 12.775], [3.296, 9.424, 11.808], [7.503, 2.792, 10.724], [0.142, 3.507, 13.124], [0.056, 8.493, 7.212], [9.87, 8.713, 5.759], [6.053, 10.339, 15.509], [0.09, 8.836, 11.545], [4.333, 8.49, 12.702], [4.252, 4.134, 12.053], [1.013, 5.898, 15.465], [10.189, 9.348, 14.045], [9.252, 5.818, 6.209], [8.962, 2.128, 6.694], [6.949, 8.141, 12.23], [1.5, 6.752, 16.785], [9.746, 4.379, 5.565], [3.961, 7.389, 8.922], [6.796, 8.162, 7.47], [7.65, 5.815, 6.614], [4.055, 0.388, 8.049], [0.745, 3.134, 7.471], [7.121, 9.182, 15.122], [5.255, 6.674, 22.404], [8.804, 6.995, 20.252], [3.484, 2.53, 19.719], [8.529, 6.073, 17.488], [5.254, 2.79, 23.877], [6.896, 7.615, 19.746], [3.505, 4.086, 23.507], [2.116, 3.141, 16.325], [1.755, 2.791, 23.88], [7.006, 9.337, 23.505], [0.005, 0.307, 22.119], [7.005, 2.836, 21.923], [9.767, 4.69, 18.291], [5.257, 8.042, 23.875], [5.255, 10.483, 23.929], [6.349, 0.734, 16.822], [3.503, 2.836, 21.922], [0.104, 7.96, 19.77], [3.505, 9.337, 23.505], [9.024, 1.477, 20.264], [7.003, 4.086, 23.507], [0.048, 3.696, 20.012], [5.803, 9.349, 19.646], [2.044, 4.2, 19.961], [3.505, 0.308, 22.116], [6.927, 5.632, 18.717], [8.753, 6.673, 22.405], [0.008, 8.087, 21.919], [1.728, 1.551, 20.333], [8.949, 0.951, 17.612], [0.005, 9.334, 23.506], [8.708, 4.285, 20.544], [3.506, 5.559, 22.118], [1.715, 6.742, 20.332], [5.262, 1.628, 20.263], [1.754, 6.672, 22.403], [7.208, 2.86, 18.432], [8.07, 4.376, 16.29], [3.503, 0.143, 18.46], [8.755, 8.041, 23.876], [8.754, 10.483, 23.934], [6.849, 3.989, 19.988], [2.476, 5.702, 17.607], [4.706, 4.251, 19.744], [0.006, 2.834, 21.925], [9.196, 2.89, 17.302], [0.165, 0.528, 19.198], [3.314, 5.788, 19.503], [0.869, 10.28, 17.436], [5.256, 1.423, 22.405], [3.506, 8.086, 21.92], [1.755, 5.232, 23.93], [5.254, 5.232, 23.932], [2.691, 10.15, 16.696], [1.755, 1.423, 22.407], [8.756, 2.792, 23.88], [9.255, 5.92, 12.814], [3.689, 7.755, 18.652], [8.751, 5.232, 23.933], [7.004, 5.559, 22.118], [1.508, 9.423, 19.929], [7.008, 8.087, 21.92], [1.754, 8.041, 23.874], [7.007, 0.311, 22.117], [1.756, 10.482, 23.933], [3.667, 9.245, 19.856], [0.004, 4.086, 23.509], [3.452, 2.88, 17.78], [2.477, 1.324, 15.707], [7.456, 7.882, 17.805], [8.757, 1.424, 22.408], [0.003, 5.559, 22.119], [10.498, 0.892, 12.36], [8.481, 2.001, 13.716], [2.544, 8.513, 10.715], [8.773, 6.815, 15.577], [0.022, 4.845, 11.362], [2.786, 5.724, 13.735], [2.138, 9.937, 12.839], [5.165, 7.589, 16.712], [9.344, 9.446, 19.296], [7.157, 0.658, 19.019], [5.534, 3.09, 16.421], [9.663, 4.9, 14.735], [8.549, 7.875, 13.647], [9.297, 9.32, 16.56], [0.16, 7.222, 17.728], [0.066, 3.176, 15.857], [0.401, 2.49, 18.417], [5.192, 6.712, 20.367]]}, "structure_after_r2SCAN": {"cell_angstrom": [10.5, 10.5, 29.0], "elements": "O O O O O O Si O O O O O Si Si O O Si O O Si O O Si Si O O O Si O Si Si O O O O O Si O O O Si O O Si Si Si O Si Si Si Si Si O O Si Si O O O O O Si O O Si O O O O O O O Hf O Hf Hf O Hf Hf Hf O Hf O O O O O O O Hf Hf O Hf Hf O O O O Hf O O O Hf O O O O Hf O O O O O Hf O O O Hf Hf Hf O Hf O O O Hf Hf O O O O O O O O O O Hf Hf O O O Hf O O O O O Dy Sr O Sr O Dy Sr Dy Dy Sr O O O O", "tags": "110111010000111101000011111101010110011010100010111110011111100110000001211121212222122121212111212211212112111221112111122221221122122221211122111111111111111111", "positions_angstrom": [[9.193, 2.854, 11.235], [4.051, 0.061, 10.795], [5.738, 10.232, 6.178], [5.047, 9.477, 15.756], [2.015, 3.688, 10.913], [4.346, 2.434, 9.935], [6.43, 6.566, 7.407], [1.578, 6.402, 11.81], [1.25, 0.537, 7.291], [0.655, 1.933, 5.171], [3.642, 8.702, 6.616], [6.142, 5.999, 8.928], [5.916, 4.444, 12.504], [4.737, 6.202, 9.654], [10.038, 1.363, 8.955], [5.036, 6.656, 11.121], [0.728, 7.141, 7.808], [2.104, 1.46, 9.434], [9.621, 7.134, 5.261], [8.644, 1.46, 8.146], [10.139, 5.967, 7.565], [3.02, 0.403, 5.498], [3.563, 3.707, 10.632], [7.055, 1.868, 13.321], [2.763, 7.886, 16.127], [6.94, 1.638, 11.697], [3.725, 3.862, 15.127], [9.901, 2.182, 12.626], [0.461, 9.756, 5.066], [5.747, 7.419, 12.337], [0.999, 1.764, 8.328], [3.858, 4.889, 9.557], [2.16, 6.698, 7.155], [0.798, 7.222, 9.432], [6.893, 4.185, 11.178], [4.944, 6.432, 6.692], [1.363, 0.512, 5.675], [7.692, 2.413, 9.145], [6.287, 0.834, 14.234], [7.773, 0.113, 7.92], [3.675, 1.015, 9.528], [8.379, 9.39, 5.749], [5.81, 5.945, 13.266], [7.14, 9.61, 6.806], [4.124, 10.233, 6.556], [3.674, 7.267, 7.327], [6.451, 3.384, 13.627], [10.28, 2.947, 6.156], [1.329, 7.698, 10.91], [0.68, 9.848, 12.775], [3.47, 9.419, 11.807], [7.619, 2.766, 10.727], [0.321, 3.414, 13.046], [0.056, 8.493, 7.212], [9.87, 8.713, 5.759], [6.466, 10.236, 15.506], [0.272, 8.751, 11.584], [4.572, 8.544, 12.669], [4.398, 4.086, 12.026], [1.358, 5.762, 15.471], [10.442, 9.301, 14.068], [9.252, 5.818, 6.209], [8.962, 2.128, 6.694], [7.182, 8.004, 12.257], [1.947, 6.607, 16.752], [9.746, 4.379, 5.565], [3.961, 7.389, 8.922], [6.796, 8.162, 7.47], [7.65, 5.815, 6.614], [4.055, 0.388, 8.049], [0.745, 3.134, 7.471], [7.534, 9.088, 15.095], [5.807, 6.541, 22.344], [9.351, 6.852, 20.184], [4.013, 2.39, 19.647], [9.052, 5.959, 17.506], [5.806, 2.657, 23.817], [7.425, 7.497, 19.723], [4.056, 3.953, 23.447], [2.515, 2.852, 16.234], [2.307, 2.657, 23.819], [7.558, 9.204, 23.444], [0.557, 0.174, 22.058], [7.556, 2.703, 21.862], [10.328, 4.561, 18.21], [5.809, 7.909, 23.815], [5.806, 10.349, 23.869], [6.808, 0.645, 16.789], [4.055, 2.702, 21.862], [0.642, 7.844, 19.741], [4.057, 9.203, 23.444], [9.54, 1.336, 20.218], [7.554, 3.953, 23.447], [0.614, 3.571, 19.954], [6.326, 9.228, 19.637], [2.601, 4.078, 19.9], [4.057, 0.175, 22.055], [7.466, 5.519, 18.707], [9.305, 6.539, 22.345], [0.56, 7.953, 21.858], [2.25, 1.449, 20.271], [9.433, 0.813, 17.58], [0.557, 9.201, 23.446], [9.258, 4.144, 20.459], [4.058, 5.426, 22.058], [2.259, 6.619, 20.264], [5.817, 1.523, 20.194], [2.306, 6.539, 22.342], [7.731, 2.722, 18.411], [8.518, 4.259, 16.304], [4.006, 0.014, 18.437], [9.307, 7.908, 23.816], [9.306, 10.35, 23.874], [7.385, 3.847, 19.963], [2.975, 5.604, 17.547], [5.238, 4.116, 19.55], [0.558, 2.701, 21.865], [9.673, 2.747, 17.282], [0.694, 0.391, 19.192], [3.847, 5.67, 19.419], [1.357, 10.113, 17.436], [5.808, 1.29, 22.344], [4.058, 7.952, 21.86], [2.306, 5.099, 23.87], [5.806, 5.099, 23.871], [3.169, 9.93, 16.699], [2.307, 1.289, 22.346], [9.308, 2.658, 23.819], [9.5, 5.831, 12.838], [4.218, 7.665, 18.55], [9.303, 5.099, 23.873], [7.555, 5.425, 22.057], [2.044, 9.306, 19.916], [7.56, 7.954, 21.859], [2.306, 7.907, 23.814], [7.559, 0.177, 22.056], [2.308, 10.348, 23.872], [4.206, 9.109, 19.821], [0.556, 3.953, 23.448], [3.861, 2.693, 17.697], [2.946, 1.052, 15.626], [7.98, 7.788, 17.797], [9.309, 1.29, 22.348], [0.554, 5.425, 22.059], [10.629, 0.804, 12.29], [8.654, 1.952, 13.66], [2.707, 8.486, 10.741], [9.148, 6.707, 15.566], [0.167, 4.802, 11.36], [3.062, 5.663, 13.786], [2.32, 9.94, 12.829], [5.767, 7.437, 16.667], [9.865, 9.32, 19.289], [7.689, 0.52, 19.018], [5.978, 2.978, 16.522], [10.029, 4.782, 14.743], [8.836, 7.788, 13.676], [9.772, 9.195, 16.565], [0.641, 7.104, 17.701], [0.465, 2.977, 15.758], [0.902, 2.344, 18.348], [5.711, 6.585, 20.3]]}, "notes_on_the_results": {"known_limit": "Where our DFT code holds a lanthanide's 4f shell in the core, it uses pslibrary's PAW files with an added f projector. That projector was set by agreement with VASP, so a repeat in VASP isn't wholly independent. "}, "run_times": ["melt and quench of 2 cells with the learned potential PET-MAD, 64 runs (162 atoms): 2,756 to 5,917 s each on 4 vCPUs (AMD EPYC, Intel Xeon).", "r²SCAN relaxation in our DFT code, 128 runs (162 atoms): 117 to 657 s each on 16 vCPUs (AMD EPYC, Intel Xeon).", "HSE06 single point in our DFT code, 3 runs (162 atoms): 577 to 1,061 s each on 16 vCPUs (AMD EPYC, Intel Xeon)."]}